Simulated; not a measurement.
{"formula": "RbCeAuSe3", "space_group": "Cmcm", "property": "electric field gradients and quadrupole couplings", "method": {"name": "r²SCAN+rVV10", "program": "dft", "known_error": "These runs use's own PAW data, which differ from the ground state's."}, "notes": ["The gradients are for atoms at rest. Vzz is the tensor's principal value of largest size. A coupling is the size of eQVzz/h, for the isotope's tabulated quadrupole moment Q (Stone, IAEA, INDC(NDS)-0833, 2021). A site's number counts its element's sites in the structure's order.", "Spin–orbit coupling is left out, which can move the gradients at and beside Ce and Au. In our tests it moved some heavy elements' by next to nothing, and Bi's in Bi₂Se₃ by over half.", "The remaining notes are on the crystal's structure and ground state.", "r²SCAN leaves the 4f electron of trivalent Ce at the Fermi level, which can make an insulator a metal. A partly filled 4f shell has several states in r²SCAN, and a calculation can end in one that is up to 0.1 eV per atom above the lowest.", "With spin–orbit coupling a gap in r²SCAN+rVV10 is usually too narrow, so it needn't be nearer the real one than the gap without."], "caution": "Some of these results are doubtful; see the notes after them.", "structure": {"cell": {"a": 4.218, "b": 14.894, "c": 10.778}, "sites": [["Rb", "4c", 0, 0.252, 0.25], ["Ce", "4a", 0, 0, 0], ["Au", "4c", 0, 0.5426, 0.25], ["Se", "4c", 0, 0.9329, 0.25], ["Se", "8f", 0, 0.3714, 0.5446]], "relaxed_in": "r²SCAN+rVV10", "starting_structure": "a calculated one, made by putting other elements into a structure from the Materials Project or the Crystallography Open Database and relaxing it with the learned potential PET-OMat"}, "values": {"sites": {"Rb": {"Vzz_1e21_V_per_m2": 1.52, "asymmetry": 0.72, "isotope": "87Rb", "quadrupole_coupling_size_MHz": 4.91, "highest_NQR_line_MHz": 2.66}, "Ce": {"Vzz_1e21_V_per_m2": null}, "Au": {"Vzz_1e21_V_per_m2": -9.6, "asymmetry": 0.1, "Vzz_axis": "along c", "isotope": "197Au", "quadrupole_coupling_size_MHz": 127, "highest_NQR_line_MHz": 63.6}, "Se1": {"Vzz_1e21_V_per_m2": -13.1, "asymmetry": 0.96}, "Se2": {"Vzz_1e21_V_per_m2": 18.5, "asymmetry": 0.03}}}, "ground_state": {"method": "r²SCAN+rVV10", "program": "dft", "energy_above_hull_meV_per_atom": 0, "magnetic_order": "none"}, "notes_on_the_results": {"notes": ["In 10²¹ V/m², Vzz comes out as +7.17 (asymmetry 0.01) at Ce. That isn't given as a value, since the f shell may be partly filled, and this calculation can't be relied on for which of its orbitals are filled.", "By Löwdin's projections in the DFT code, Au's d orbitals hold 9.68 electrons, and dxy + dx²−y² − (dxz + dyz)/2 − dz² is +0.07, with z along the axis of Vzz. These counts move charge from anions to cations, so they compare only between sites with like neighbours, and to about 0.03 electron. A positive imbalance makes Vzz more positive, but uneven p orbitals, which aren't counted, often outweigh it.", "The gradient at Au is less sure than the known error says. Those of linear gold(I) were 11 to 38% too small, and those of square-planar gold(III) up to 1.9 mm/s off, most of all where the measured one is near zero.", "Where the asymmetry is near 1, Vzz's sign and axis say little.", "The remaining notes are on the crystal's structure and ground state.", "At its size, the gap in r²SCAN+rVV10 is typically 20 to 40% too narrow, by our tests, and can be under half the real one.", "Its Ce comes out tetravalent, with no moment, which is doubtful in a compound without N, O, F or Cl: in our tests Ce was trivalent in all 30 such compounds that had a gap and a measured structure, though most of their formulas ask for that. So the real crystal, if it exists, may have moments on Ce, and then a narrower gap or none, whatever the method's usual error."]}, "run_times": {"this_property": ["r²SCAN+rVV10 single point with electric field gradients (12 atoms, 120 k-points): 46 s on 4 vCPUs (Intel Xeon).", "r²SCAN+rVV10 single point (12 atoms, 120 k-points): 1.8 min on 4 vCPUs (Intel Xeon).", "Together these used 10 vCPU-minutes."]}}